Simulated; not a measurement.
{"formula": "C11H10N4O3S2", "space_group": "P-1", "property": "effective masses", "method": {"name": "r²SCAN+rVV10 without spin–orbit coupling or phonons, as the bare bands' conductivity masses, averaged over each edge's carriers at 300 K", "program": "The DFT code and BoltzTraP2 26.3.1"}, "notes": ["A carrier's mass is the harmonic mean over directions.", "The distance to the next band is the least at one k-point, among the states within 0.1 eV of the edge.", "A density-of-states mass gives the effective density of states at 300 K, and can lie under the conductivity mass where a band isn't parabolic.", "Values are capped at 50 mₑ. A heavier mass is only rough, and the interpolation's noise can make it far too light.", "Coordinates of k are in the reciprocal axes of the conventional cell.", "The remaining notes are on the crystal's structure and ground state.", "In a crystal of molecules, the gap in r²SCAN+rVV10 was typically 35 to 45% narrower than by G₀W₀ in our tests."], "values": {"electron_mass_mₑ": 8.2, "electron_masses_by_direction_mₑ": {"along [10−1]": 3.0, "at 27° from [101]": 42, "at 5° from b": "over 50"}, "electron_density_of_states_mass_mₑ": 11, "effective_density_of_conduction_states_at_300_K_per_cm3": 8.6e+20, "conduction_bottom_at": "near k = (0.11, −0.25, 0.11)", "distance_to_the_next_conduction_band_eV": 0.01, "hole_mass_mₑ": 11, "hole_masses_by_direction_mₑ": {"at 16° from a": 5.2, "at 21° from [110]": 18, "at 9° from the normal to the ab plane": "over 50"}, "hole_density_of_states_mass_mₑ": 10, "effective_density_of_valence_states_at_300_K_per_cm3": 7.9e+20, "valence_top_at": "zone-boundary point k = (0, 0, 0.5)", "distance_to_the_next_valence_band_eV": 0.02}, "structure": {"cell": {"a": 7.005, "b": 8.427, "c": 10.959, "alpha": 97.98, "beta": 101.82, "gamma": 99.01}, "sites": [["C", "2i", 0.0127, 0.4141, 0.152], ["C", "2i", 0.2027, 0.355, 0.1406], ["C", "2i", 0.2182, 0.1664, 0.6089], ["C", "2i", 0.2362, 0.2202, 0.2155], ["C", "2i", 0.2395, 0.0615, 0.504], ["C", "2i", 0.2457, 0.098, 0.3844], ["C", "2i", 0.2598, 0.8952, 0.4959], ["C", "2i", 0.2735, 0.0817, 0.1441], ["C", "2i", 0.2716, 0.5889, 0.5384], ["C", "2i", 0.2898, 0.9436, 0.1944], ["C", "2i", 0.3832, 0.4917, 0.1707], ["H", "2i", 0.0245, 0.4625, 0.2513], ["H", "2i", 0.0074, 0.4867, 0.9005], ["H", "2i", 0.1153, 0.6857, 0.8807], ["H", "2i", 0.1492, 0.5451, 0.4557], ["H", "2i", 0.264, 0.5075, 0.6069], ["H", "2i", 0.3163, 0.8304, 0.1477], ["H", "2i", 0.3646, 0.5723, 0.1012], ["H", "2i", 0.3977, 0.5622, 0.2646], ["H", "2i", 0.4128, 0.5961, 0.5106], ["H", "2i", 0.5193, 0.4452, 0.1677], ["O", "2i", 0.1662, -0.0008, 0.8919], ["O", "2i", 0.1717, 0.2713, 0.0069], ["O", "2i", 0.4879, 0.182, 0.9914], ["N", "2i", 0.2006, 0.2526, 0.6965], ["N", "2i", 0.2271, 0.2323, 0.3347], ["N", "2i", 0.2718, 0.9535, 0.3148], ["N", "2i", 0.2806, 0.8307, 0.3822], ["S", "2i", 0.2522, 0.7859, 0.6171], ["S", "2i", 0.285, 0.1226, 0.9933]], "relaxed_in": "r²SCAN+rVV10", "starting_structure": "a measured one from the Crystallography Open Database"}, "ground_state": {"method": "r²SCAN+rVV10", "program": "dft", "energy_above_hull_meV_per_atom": 300, "magnetic_order": "none"}, "notes_on_the_results": {"notes": ["The conduction band comes within 0.02 eV of its bottom at Γ too.", "Electrons, whose edge lies at a point near k = (0.11, −0.25, 0.11): 3.04 mₑ along [10−1], 41.5 at 27° from [101] and 71 at 5° from b, with a harmonic mean of 8.16. Their band comes within 0.02 eV of that edge at Γ, where the gap counts as direct. Their density-of-states mass, with all bands and valleys, is 10.5 mₑ. At the edge's own wavevector, the next band lies 0.20 eV higher. Among the states within 0.1 eV of the edge, that vertical distance falls to about 0.01 eV.", "The valence band comes within 0.02 eV of its top at Γ too.", "Holes, whose edge lies at the zone-boundary point k = (0, 0, 0.5): 5.17 mₑ at 16° from a, 18.1 at 21° from [110] and 59 at 9° from the normal to the ab plane, with a harmonic mean of 11.3. Their band comes within 0.02 eV of that edge at Γ, where the gap counts as direct. Their density-of-states mass, with all bands and valleys, is 9.99 mₑ. At the edge's own wavevector, the next band lies 0.26 eV lower. Among the states within 0.1 eV of the edge, that vertical distance falls to about 0.02 eV.", "The remaining notes are on the crystal's structure and ground state.", "Its volume ends 7% smaller than in the measured structure from which it began. The calculation leaves out thermal and zero-point expansion."], "on_the_method": {"known_error": "We have no test on crystals of molecules or on bands as narrow as its electrons' and holes', whose masses depend strongly on the functional, and whose real carriers often hop as small polarons."}}, "run_times": {"this_property": ["r²SCAN+rVV10 single point with band energies, 6 runs (60 atoms, 18 k-points): from 6 s (bands at 2 k-points) to 1.9 min (bands at 320 k-points) on 16 vCPUs, summing to 3.7 min.", "BoltzTraP2, band interpolation and Boltzmann transport (60 atoms, 5 bands, 364 irreducible k-points): 4 s on 4 vCPUs (AMD EPYC).", "Together these used 59 vCPU-minutes."]}}